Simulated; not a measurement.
{"formula": "La6MoO12", "space_group": "R-3", "property": "point defect", "of": {"defect": "interstitial Mo"}, "method": {"name": "r²SCAN supercell at one k-point, searched from several starting structures in PBEsol, relaxed in VASP, given its energies by single points in our DFT code, corrected for its size, and set against HSE06's band edges", "program": "VASP 6.6.1 for the supercells' structures, with our DFT code for their energies, our DFT code for the band edges and the permittivity, and pydefect 0.10.1 for the correction", "known_error": "This sort of defect wasn't checked systematically, but donors' levels deeper than 0.1 eV were 0.4 eV from measured ones on average, and anion vacancies' 0.6 eV; formation energies were 0.5 eV off for Schottky and Frenkel pairs, nearly all in halides, and a like calculation of neutral oxygen vacancies was 0.8 eV off. All those tests but the oxygen vacancies' had VASP's energies for the supercells, and not our DFT code's. The cells weren't relaxed again in our DFT code, which would usually change the energies only slightly. A capture's relaxation and emission peak are more sensitive to that."}, "notes": ["Charges from +6 to +2 were calculated, in a supercell of 57 atoms whose images lie 9.9 Å apart. There, at one mean-value k-point, away from Γ, VASP relaxed 16 defect structures with PBEsol, and then, with r²SCAN, the best at each charge that the defect held. A relaxation stops, often at its first step in the second functional, once it is predicted to gain under 4 meV more in the first or 8 meV in the second, and that gain is counted. One that runs out of steps may have up to 50 meV left. The size correction (after Kumagai and Oba) uses a static permittivity of 22 to 36 by axis.", "The remaining notes are on the crystal's structure and ground state.", "The gap in r²SCAN is typically 20 to 30% too narrow, by our tests."], "caution": "Some of these results are doubtful; see the notes after them.", "values": {"host_band_gap_eV": 3.72, "stable_charges": [6, 5, 4, 3, 2, 1], "further_charges_may_be_stable": true, "transition_levels": [{"charges": "+6/+5", "above_valence_band_eV": 1.84, "below_conduction_band_eV": 1.88}, {"charges": "+5/+4", "above_valence_band_eV": 2.03, "below_conduction_band_eV": 1.7}, {"charges": "+4/+3", "above_valence_band_eV": 2.55, "below_conduction_band_eV": 1.17}, {"charges": "+3/+2", "above_valence_band_eV": 2.68, "below_conduction_band_eV": 1.04}, {"charges": "+2/+1", "above_valence_band_eV": null, "below_conduction_band_eV": null}], "formation_energy_with_fermi_level_at_valence_band_top_eV": {"+6": -12.16, "+5": -10.32, "+4": -8.29, "+3": -5.75, "+2": -3.07, "+1": null}, "formation_energy_with_fermi_level_in_mid_gap_eV": -1.01, "growth_for_these_energies": {"favours_the_defect": "most", "chemical_potentials_from_elements_at_0_K_eV": {"Mo": -1.37}, "in_equilibrium_with": ["the phases into which the crystal would decompose, in its place", "solid La₂O₃ from the Materials Project", "solid La₂MoO₆ from the Materials Project", "solid La₄Mo₂O₁₁ from the Materials Project"]}, "opposite_growth": {"chemical_potentials_from_elements_at_0_K_eV": {"Mo": -6.9}, "in_equilibrium_with": ["the phases into which the crystal would decompose, in its place", "O₂ gas at 1000 K and 1 bar", "solid La₂O₃ from the Materials Project", "solid La₂MoO₆ from the Materials Project"], "adds_to_formation_energy_eV": 5.54}, "unpaired_electrons": {"+6": 0, "+5": 1, "+4": null, "+3": 1, "+2": 2}, "capture_of_a_carrier": {"charge_before": 6, "captures": "electron", "zero_phonon_line_eV": 1.88, "relaxation_energy_eV": null, "mean_phonon_energy_meV": null, "huang_rhys_factor": null, "classical_barrier_to_nonradiative_capture_eV": null, "emission_peak_if_radiative_eV": null, "emission_width_at_300_K_eV": null}}, "structure": {"cell": {"a": 10.294, "c": 9.939}, "sites": [["La", "18f", 0.0482, 0.2566, 0.6486], ["Mo", "3a", 0, 0, 0], ["O", "18f", 0.0375, 0.2277, 0.4046], ["O", "18f", 0.0403, 0.1754, 0.8939]], "relaxed_in": "r²SCAN", "starting_structure": "a calculated one from the Alexandria database"}, "ground_state": {"method": "r²SCAN", "program": "our DFT code", "energy_above_hull_meV_per_atom": 8, "magnetic_order": "none"}, "notes_on_the_results": {"notes": ["Aligned by the mean electrostatic potential, HSE06's valence-band top lies 0.66 eV below r²SCAN's, and its conduction-band bottom 0.29 eV above r²SCAN's, whose gap is 2.78 eV with the supercell's settings. Unless it is said below, a deep level stays put while those edges move, so its depth changes by that edge's shift.", "The formation energies and levels are from single points in our DFT code with r²SCAN, at the same k-point, on the structures that VASP relaxed: the perfect cell's and the defect's at charges of +6, +5, +4, +3 and +2. The elements' energies are our DFT code's too, as the chemical potentials are. The structures, the spins, the orbitals that decide which states count, the band masses and the relaxation that follows a capture are VASP's. So are r²SCAN's own gap and band edges above, and the energy by which the perfect crystal traps a carrier, which therefore compares only roughly with the energies here.", "The level (+2/+1) isn't given: a further electron may well be held like the one before it, but this method can't show how deeply. It isn't known whether the defect can turn negative.", "At a charge of +4, it has 6 O at 1.96 to 2.02 Å, and 3 O atoms have moved 1.0 Å towards it. At a charge of +3, with one unpaired electron and 78% of the atoms' spin on one Mo, it has 6 O at 1.99 to 2.10 Å, and 3 O atoms have moved 0.8 to 0.9 Å towards it. At a charge of +5, with one unpaired electron and 77% of the atoms' spin on one Mo, it has 6 O at 1.90 to 2.03 Å. At a charge of +2, with two unpaired electrons and 77% of the atoms' spin on one Mo, it has 6 O at 2.14 Å and 1 Mo at 2.47 Å, and 3 O atoms have moved 0.7 Å towards it. At a charge of +6, it has 6 O at 1.92 Å.", "These energies put the crystal 8 meV per atom above its competing phases of other formulas, which is within the functional's error, so it is taken as level with them, which narrows the chemical potentials' range or fixes them. From its element at 0 K, whatever else that would form, it costs 1.37 eV less.", "At a charge of +6 the defect can capture an electron from the conduction-band bottom, which frees 1.88 eV. The energy that the atoms then give to phonons is uncertain, since before they move the captured carrier may lie partly in a band, so it isn't given, and nor is what follows from it. Any error in HSE06's gap passes into these energies. Transitions within Mo's own d or f shells weren't calculated. The electron is taken from its band's edge, though by this method it first traps itself in this crystal, by 0.79 eV, which would lower the zero-phonon line by as much.", "Where Mo has a partly filled d or f shell, its levels are less sure, since r²SCAN misplaces such a shell. The spin isn't settled, since with two unpaired electrons the charge of +4 lies only about 0.10 eV higher than with none. At a charge of +6 the correction for the cell's size is 4.0 eV. It takes the charge as a point, and hasn't been tested here at so high a charge, so what rests on that state is less sure than usual.", "Whether a charge more negative than +1 is stable isn't known, since that turns on an energy that this method can't give.", "These numbers aren't settled, and are only for information. With the Fermi level at the valence-band top, the formation energy came out at 0.50 eV or less at a charge of +1 and 4.14 eV or less at 0. A bound isn't a run's energy, but that of the next charge with a weakly bound carrier added.", "O₂ is taken as no richer than at 1000 K and 1 bar, and all else is at 0 K. With the Fermi level less than 2.07 eV above the valence-band top its energy is below zero, so it would form until it had pushed the Fermi level back.", "The size correction reaches 4.0 eV, so the energy at a charge of +6, +5 and +4 is less sure. The charges +5 and +3 are stable by 0.09 eV at most, which is within this method's error, so they may not all be stable. Each charge's spin was chosen at a k-point that splits degenerate levels, and in PBEsol unless another came close there, so a higher one may be the true one. Only its likeliest places were calculated, so a lower one may have been missed. Only the nearest neighbours are listed, so longer bonds may be left out. In such a compound of Mo, HSE06's gap may be too wide as well as too narrow, and the levels' depths err with it. The edges' error also passes into the formation energies of charged states, and of those with a shallow or localised carrier."]}, "run_times": {"this_property": ["Our DFT code, r²SCAN single point, 7 runs: from 9 s (19 atoms, 54 k-points) to 2.2 min (58 atoms, 1 k-point, spin-polarised, charged cell) on 4 vCPUs (Intel Xeon), summing to 6.1 min.", "Our DFT code, HSE06 single point with band energies (19 atoms, 54 k-points, bands at 2 k-points): 2.5 min on 16 vCPUs (AMD EPYC).", "Our DFT code, r²SCAN single point with band energies (19 atoms, 81 k-points, bands at 4 k-points): 19 s on 4 vCPUs (Intel Xeon Platinum 8488C).", "Our DFT code, r²SCAN DFPT Γ-point phonons, permittivity and Born charges with their ground state (19 atoms, 54 k-points, further k-points of its own for the field's response): 2.0 min on 4 vCPUs (Intel Xeon 6975P-C).", "pydefect, finite-size charge corrections, 24 runs: 2 to 4 s each on 4 vCPUs (AMD EPYC), summing to 65 s.", "Its runs, timed or not, include those on the perfect crystal, and any on an element, but not those behind its hull of competing phases."]}}